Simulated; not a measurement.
{"formula": "GdScS3", "space_group": "Pnma", "property": "surface energy and band edges", "of": {"face": "(0 0 1)", "termination": "2 S, with S at 0.24 Å beneath it as cut"}, "method": {"name": "r²SCAN on a slab, with HSE06 for the band edges that are marked so", "program": "dft", "known_error": "Magnets with a gap are untested, and on ten faces of other crystals ionisation energies were on average 0.8 eV too low in r²SCAN and 0.4 eV off in HSE06, and up to 1.7 and 1.1 too low."}, "notes": ["The slab was started in the crystal's magnetic order, and no other was tried at the face.", "The moments are sizes, for each element's outermost atoms, however deep those lie. Each is within a sphere whose radius is about 0.4 of its atom's shortest bond, so a change in that bond at the face changes the value by that alone.", "The cut breaks 8.9 Gd–S (2.76 to 2.94 Å) and 6.0 Sc–S (2.54 Å) bonds per nm², for the two new faces together.", "The slab's atoms weren't shaken in DFT, so any distortion that orders the orbitals at the face may have been missed. In our tests with a U on six faces whose ions have a choice of orbitals, shaking lowered two surface energies, by 12 and 23%.", "The slab is bare and stoichiometric. A learned potential (PET-OMat, with Tb for Gd) chose its cut and starting positions, from which r²SCAN relaxed it, with its middle held. A reconstruction may have been missed.", "The remaining notes are on the crystal's structure and ground state.", "The gap in r²SCAN is typically 20 to 30% too narrow, by our tests.", "r²SCAN can choose the wrong magnetic order, or give one to a crystal that really has none."], "caution": "The crystal's structure or ground state is in some doubt; see the notes after the results.", "structure": {"cell": {"a": 7.055, "b": 9.525, "c": 6.418}, "sites": [["Gd", "4c", 0.0993, 0.25, 0.4611], ["Sc", "4a", 0, 0, 0], ["S", "4c", 0.4549, 0.25, 0.6396], ["S", "8d", 0.1855, 0.5681, 0.6769]], "relaxed_in": "r²SCAN", "starting_structure": "a measured one from the Crystallography Open Database", "slab": {"atoms": 60, "thickness_A": 19.3, "surface_cell": {"a": 7.06, "b": 9.53, "gamma": 90.0}}}, "values": {"surface_energy_J_per_m2": 0.86, "ionisation_energy_eV": 5.95, "electron_affinity_eV": 3.86, "ionisation_energy_hse06_eV": 6.28, "electron_affinity_hse06_eV": 3.48, "gap_at_face_eV": 2.09, "tensile_surface_stress_averaged_over_directions_N_per_m": 1.0, "outer_atoms_move_out_from_slab_middle_A": {"S": -0.07}, "moment_within_spheres_of_topmost_atoms_μB": {"Gd": 6.96}, "their_moment_within_spheres_in_the_crystal_μB": {"Gd": 6.97}}, "ground_state": {"method": "r²SCAN", "program": "dft", "energy_above_hull_meV_per_atom": 0, "magnetic_order": "antiferromagnetic", "kind_of_order_is_decided_in_this_method": false}, "notes_on_the_results": {"notes": ["The remaining notes are on the crystal's structure and ground state.", "The magnetic order is undecided, since the lowest states are too close to rank with confidence.", "The gap depends on the order: in r²SCAN and on the same k-points, another state, with a net moment of 3.5 μB per formula unit, has a gap that is 0.07 eV narrower."]}, "run_times": {"this_property": ["The learned potential PET-OMat, first guess at the structure, which DFT may not use (20 atoms): 8 s on 4 vCPUs (AMD EPYC).", "The learned potential PET-OMat, screening and relaxations of candidate slabs, 4 runs: from 49 s (at most 96 atoms, 1 face) to 6.7 min (at most 200 atoms, 1 face) on 16 vCPUs, summing to 12 min.", "r²SCAN relaxation in a fixed cell, 8 runs (spin-polarised, cell with vacuum): from 25 s (40 atoms, 6 k-points, 5 steps) to 8.9 min (120 atoms, 4 k-points, 6 steps) on 16 vCPUs, summing to 24 min.", "r²SCAN single point, 12 runs (spin-polarised, cell with vacuum): from 16 s (40 atoms, 4 k-points) to 4.7 min (120 atoms, 6 k-points) on 16 vCPUs, summing to 18 min.", "r²SCAN single point, 3 runs (20 atoms, spin-polarised): from 46 s (36 k-points) to 1.7 min (48 k-points) on 4 vCPUs (Intel Xeon), summing to 3.5 min.", "r²SCAN single point with band energies, 4 runs (bands at 14 k-points, spin-polarised, cell with vacuum): from 76 s (60 atoms, 12 k-points) to 19 min (120 atoms, 6 k-points) on 16 vCPUs, summing to 28 min.", "r²SCAN single point with band energies (20 atoms, 24 k-points, bands at 1 k-point, spin-polarised): 36 s on 4 vCPUs (Intel Xeon).", "HSE06 single point with band energies (20 atoms, 24 k-points, bands at 3 k-points, spin-polarised): 91 s on 16 vCPUs (Intel Xeon).", "HSE06 single point, 4 runs (spin-polarised, cell with vacuum): from 3.0 min (40 atoms, 4 k-points) to 8.2 min (80 atoms, 2 k-points) on 16 vCPUs (Intel Xeon), summing to 22 min.", "Together these used 28 vCPU-hours.", "These runs were for 4 cuts of its faces together."]}}